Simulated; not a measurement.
{"formula": "Fr3PuF7", "space_group": "Cm", "property": "magnetic ordering temperature, exchange couplings and magnons", "method": {"name": "r²SCAN+U (U = 1 eV on Pu) fit to collinear orders' energies, with a classical Monte Carlo", "program": "The DFT code and UppASD 6.0.2", "known_error": "Our tests had too few crystals with such spins to give its error."}, "notes": ["These values belong to the calculated collinear order, which may well not be the real one, and another order would have others.", "The couplings are from the energies of collinear orders, with the relaxed crystal held. 10 runs were made, in cells of up to 22 atoms. The k-meshes have 18 to 27 points. The order's distortion, which is averaged out of the structure, is left out of these runs too. It lowers the calculated order, so the model can understate that order's stability and its ordering temperature.", "The remaining notes are on the crystal's structure and ground state.", "Nearly all the compounds of Fr from which the hull is built are copies of like elements' compounds, so a missing competing phase is likelier than usual.", "An order of f orbitals can distort a crystal far more here than it really does.", "With spin–orbit coupling a gap in r²SCAN+U is usually too narrow, so it needn't be nearer the real one than the gap without.", "r²SCAN+U can choose the wrong magnetic order, or give one to a crystal that really has none."], "caution": "The crystal's structure or ground state is in some doubt; see the notes after the results.", "structure": {"cell": {"a": 10.23, "b": 9.258, "c": 7.651, "beta": 131.2}, "sites": [["Fr", "2a", 0, 0, 0], ["Fr", "4b", 0.0153, 0.2671, 0.5603], ["Pu", "2a", 0.5509, 0, 0.1032], ["F", "2a", 0.3674, 0, 0.1648], ["F", "2a", 0.7016, 0, 0.991], ["F", "2a", 0.8278, 0, 0.4553], ["F", "4b", 0.1161, 0.2813, 0.2666], ["F", "4b", 0.3844, 0.1551, 0.8159]], "relaxed_in": "r²SCAN+U (U = 1 eV on Pu)", "starting_structure": "a guess, made by putting other elements into another crystal's structure, with its cell estimated from like compounds, by learned potentials and a fit to DFT's volumes"}, "values": {"curie_temperature_K": null}, "ground_state": {"method": "r²SCAN+U", "program": "dft", "energy_above_hull_meV_per_atom": 0, "magnetic_order": "ferromagnetic", "kind_of_order_is_decided_in_this_method": false}, "notes_on_the_results": {"notes": ["Because of the f moments of Pu, none of the figures below is given as a value.", "They are fitted to E = −Σ J e·e over pairs of unit vectors, so a positive J favours parallel spins. There are 5 couplings, out to 9.3 Å, which take in those of longer bonds. They have as many terms as there are energies, so nothing tests the fit. The spins are Pu 4.0 μB, by the orders' net moments. Spin–orbit coupling is left out, and the functional describes the f moments of Pu badly, so what follows may be far from the truth.", "No coupling reaches 0.01 meV, so its spins are as good as free, and there are no values.", "The remaining notes are on the crystal's structure and ground state.", "The ground state's moments on plutonium are the spins alone, without the orbital moments that spin–orbit coupling brings. The real moments on plutonium, and their order, may be quite different, or they may vanish.", "The magnetic order is undecided, since the lowest states are too close to rank with confidence.", "An order of the f orbitals strains the crystal by up to 1.0% and shifts atoms by up to 0.10 Å, which is averaged out in the structure that is given."]}, "run_times": {"this_property": ["r²SCAN+U single point, 4 runs (22 atoms, 18 k-points, spin-polarised): 6.0 to 11 min each on 4 vCPUs (Intel Xeon), summing to 33 min.", "r²SCAN+U single point, 6 runs (22 atoms, spin-polarised): from 2.0 min to 3.3 min (both of those: 3×3×3 k-mesh) on 16 vCPUs, summing to 14 min.", "Together these used 6.0 vCPU-hours."]}}